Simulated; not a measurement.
{"formula": "Bi2ZnTiO6", "space_group": "P4mm", "property": "refractive index and optical absorption", "method": {"name": "r²SCAN by independent particles, moved to HSE06's gap, without excitons, local fields, phonons or spin–orbit coupling", "program": "dft", "known_error": "In our tests on 54 crystals with direct gaps over 1.2 eV, it missed the refractive index measured below the gap by 3% on average, while Abbe numbers were about a quarter too high, and absorption near the edge was often only half the measured."}, "notes": ["The onsets share the error of HSE06's gap. In our tests on 25 oxides of early transition metals to which it gave 2 to 4 eV, HSE06 missed the measured gap, mostly an edge of absorption, by 0.4 eV on average, and was usually too wide.", "The remaining notes are on the crystal's structure and ground state.", "The gap in r²SCAN is typically 20 to 30% too narrow, by our tests.", "With spin–orbit coupling a gap in r²SCAN is usually too narrow, so it needn't be nearer the real one than the gap without."], "caution": "Some of these results are doubtful; see the notes after them.", "values": {"refractive_index_at_long_wavelengths": 2.36, "electronic_permittivity": 5.55, "refractive_index_at_589_nm": 2.47, "refractive_index_at_589_nm_by_polarisation": {"across c": 2.52, "along c": 2.36}, "birefringence_at_long_wavelengths": 0.122, "birefringence_at_589_nm": 0.155, "abbe_number": 16, "onset_of_direct_absorption_at_1_per_μm_eV": 3.41, "onset_above_band_gap_eV": 0.84, "onset_of_direct_absorption_at_10_per_μm_eV": 3.66, "direct_absorption_at_589_nm_per_μm": 0, "efficiency_of_an_ideal_solar_cell_0.5_μm_thick_by_direct_absorption_percent": 1.2}, "structure": {"cell": {"a": 5.257, "c": 4.869}, "sites": [["Bi", "2c", 0.5, 0, 0], ["Zn", "1a", 0, 0, 0.4471], ["Ti", "1b", 0.5, 0.5, 0.4179], ["O", "1a", 0, 0, 0.8335], ["O", "1b", 0.5, 0.5, 0.7812], ["O", "4d", 0.257, 0.257, 0.2765]], "relaxed_in": "r²SCAN", "starting_structure": "a calculated one from the Alexandria database"}, "ground_state": {"method": "r²SCAN", "program": "dft", "energy_above_hull_meV_per_atom": 60, "magnetic_order": "none"}, "notes_on_the_results": {"notes": ["Every transition is moved up by 0.66 eV, which makes the least direct gap 3.39 eV, as in HSE06. The band gap in HSE06 is 2.57 eV, and without phonons nothing is absorbed between the two.", "The transition across r²SCAN's least direct gap, at M, is allowed: its Kane energy 2|p|²/m is 3.91 eV, as a mean over polarisations (5.9 across c and 0.00 along c). That is summed over the 2 transitions within about 0.03 eV of the lowest.", "The polarisations' onsets lie close together: their spread, from where one reaches 1 per μm to where all do, is 0.04 eV.", "Up to 10 eV, the mean ε₂, smoothed by 0.1 eV, has peaks of 2.9 at 3.9 eV and 9.4 at 6.9 eV.", "Sunlight (AM1.5G) offers 5.4 mA/cm² above the band gap of 2.57 eV, of which a film 500 nm thick on a mirror, with no reflection at its front, absorbs 0.6 by direct transitions. With only the radiative loss of a perfect absorber with that gap, a film's efficiency would be 1.2%. With so indirect a gap a real film also absorbs with a phonon's help, as silicon does, and could be far more efficient.", "Spin–orbit coupling, which is left out, narrows the least direct gap by 0.40 eV, and may move the onsets by as much. A solar cell's efficiency could be far from this one.", "The remaining notes are on the crystal's structure and ground state.", "Another structure of this formula, one from the Materials Project in space group Cm, lies 25 meV per atom below the crystal."]}, "run_times": {"this_property": ["HSE06 single point with band energies (10 atoms, 5×5×5 k-mesh, bands at 5 k-points): 35 s on 16 vCPUs (Intel Xeon).", "r²SCAN single point with independent-particle optics (10 atoms, 128 k-points, 80 bands, k·p interpolation between the k-points): 55 s on 4 vCPUs (Intel Xeon).", "r²SCAN single point with independent-particle optics (10 atoms, 128 k-points, 1 k-point for the optics, 22 empty bands): 24 s on 4 vCPUs (Intel Xeon).", "Together these used 15 vCPU-minutes."]}}